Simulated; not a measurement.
{"formula": "Y7Ru2Bi2", "space_group": "Imm2", "property": "relaxed structure and formation energy", "method": {"name": "r²SCAN", "program": "dft", "known_error": "On alloys and other crystals with few anions or none in our tests, it missed measured formation enthalpies by 0.05 eV per atom and volumes by 1.5% on average. Its competing phases and elements may have used any of our builds. Put on one zero, their energies agreed within 0.13 meV per atom in nine of ten, but about one magnetic run in fifty ended in another state."}, "notes": ["A learned potential took the relaxation's first steps, and DFT finished it. No distortion of lower symmetry was looked for, except any that an order of spins or orbitals brings, so the crystal may be unstable against one.", "The values with spin–orbit coupling rest on a further run, with no atom moved and the spins started along c. All the others leave it out.", "The hull is built from a list of measured and predicted phases of these elements, in the same method. Most of those were relaxed by a learned potential and then loosely by DFT, which in a few left the potential's cell as it was.", "In our tests the cohesive energies of 22 transition metals missed by 0.4 eV per atom on average, and a compound carries its elements' errors in proportion.", "Without spin–orbit coupling, which lowers free atoms of Tl, Pb, Bi and Po, the cohesive energy is too high.", "The states at the Fermi level are averaged over about 0.1 eV.", "A label such as Y1 counts that element's sites, in the structure's order.", "The formation energy is relative to hcp Y (ferromagnetic in r²SCAN, unlike the real metal; the moments lower that metal by about 40 meV per Y atom), hcp Ru and rhombohedral Bi.", "Our list of phases has no other structure of this formula, so none was compared.", "r²SCAN can give a metal moments that are too large, or that the real one lacks, and can choose the wrong order."], "values": {"formation_energy_eV_per_atom": -0.546, "energy_above_hull_meV_per_atom": 82, "cohesive_energy_eV_per_atom": 4.73, "band_gap_eV": 0.0, "states_at_fermi_level_per_eV_per_atom": 0.61, "unenhanced_sommerfeld_coefficient_mJ_per_K2_per_mol_of_atoms": 1.43, "density_g_per_cm3": 6.81, "volume_Å3_per_atom": 27.53, "magnetic_order": "antiferromagnetic", "kind_of_order_is_decided_in_this_method": true, "net_moment_μB_per_formula_unit": 0.0, "formation_energy_with_spin_orbit_eV_per_atom": -0.539, "band_gap_with_spin_orbit_eV": 0.0, "states_at_fermi_level_with_spin_orbit_per_eV_per_atom": 0.59, "dimensions_of_bonding": 3, "is_polar": true, "nearest_neighbours_Å": {"Y–Ru": 2.83, "Y–Bi": 3.13}, "neighbours": {"Y1": "3 Bi (1 at 3.13 and 2 at 3.15 Å), 10 Y (4 at 3.75, 4 at 3.86 and 2 at 4.06 Å) and 2 Ru at 3.89 Å", "Y2": "2 Ru at 2.88 Å (90° apart), 3 Bi (1 at 3.17 and 2 at 3.25 Å) and 6 Y at 3.50 to 3.84 Å", "Y3": "3 Ru (2 at 2.83 and 1 at 3.15 Å), 1 Bi at 3.22 Å and 8 Y at 3.45 to 3.75 Å", "Y4": "3 Ru (2 at 2.99 and 1 at 3.53 Å), 2 Bi at 3.23 Å and 8 Y at 3.45 to 3.86 Å", "Ru": "9 Y (7 at 2.83 to 3.15 and 2 at 3.53 to 3.89 Å)", "Bi1": "7 Y (1 at 3.13, 2 at 3.17 and 4 at 3.23 Å)", "Bi2": "8 Y (2 at 3.15, 2 at 3.22 and 4 at 3.25 Å)"}, "lowest_mixture_of_other_formulas": [{"formula": "Y5RuBi2", "space_group": "Pnma", "share_of_atoms": 0.727, "formation_energy_eV_per_atom": -0.74, "structure_is_by_analogy": true}, {"formula": "Y7Ru3", "space_group": "Pnma", "share_of_atoms": 0.182, "formation_energy_eV_per_atom": -0.326, "structure_is_by_analogy": true}, {"formula": "Y3Ru2", "space_group": "I4/mmm", "share_of_atoms": 0.091, "formation_energy_eV_per_atom": -0.331, "structure_is_by_analogy": true}], "energy_above_that_mixture_meV_per_atom": 82}, "structure": {"cell": {"a": 4.059, "b": 15.873, "c": 9.402}, "sites": [["Y", "2a", 0, 0, 0], ["Y", "4d", 0, 0.1305, 0.4122], ["Y", "4d", 0, 0.314, 0.6181], ["Y", "4d", 0, 0.3511, 0.257], ["Ru", "4d", 0, 0.2415, 0.9301], ["Bi", "2a", 0, 0, 0.6668], ["Bi", "2b", 0, 0.5, 0.7561]], "relaxed_in": "r²SCAN", "before_relaxation": {"source": "a calculated one from the Alexandria database", "space_group": "Imm2", "cell": {"a": 3.977, "b": 16.324, "c": 9.418}, "sites": [["Y", "2a", 0, 0, 0], ["Y", "4d", 0, 0.1318, 0.4167], ["Y", "4d", 0, 0.3165, 0.6206], ["Y", "4d", 0, 0.3439, 0.2567], ["Ru", "4d", 0, 0.2421, 0.9317], ["Bi", "2a", 0, 0, 0.6687], ["Bi", "2b", 0, 0.5, 0.7596]]}}, "run_times": {"relaxation_and_ground_state": ["The learned potential PET-MAD, first guess at the structure, which DFT may not use (11 atoms): 15 s on 4 vCPUs (Intel Xeon).", "r²SCAN single point, 4 runs (11 atoms): from 21 s (120 k-points, light settings) to 77 s (144 k-points, spin-polarised, light settings) on 4 vCPUs (Intel Xeon), summing to 3.3 min.", "r²SCAN single point, 7 runs (spin-polarised): from 28 s (22 atoms, 60 k-points, light settings) to 2.9 min (22 atoms, 80 k-points, light settings) on 16 vCPUs, summing to 8.3 min.", "r²SCAN relaxation, 2 runs (spin-polarised): 39 s (22 atoms, 72 k-points, 4 steps) and 80 s (11 atoms, 144 k-points, 7 steps) on 16 vCPUs.", "r²SCAN single point (22 atoms, 72 k-points, spin-polarised, light settings): 1.9 min on 16 vCPUs (AMD EPYC).", "r²SCAN single point with band energies (22 atoms, 144 k-points, bands at 102 k-points, spin-polarised): 4.0 min on 16 vCPUs (Intel Xeon).", "r²SCAN single point with density of states (22 atoms, 32 k-points, 256-point k-mesh for the density of states, spin-polarised): 1.8 min on 16 vCPUs (Intel Xeon).", "r²SCAN+SOC single point with density of states (22 atoms, 32 k-points, 256-point k-mesh for the density of states): 2.1 min on 16 vCPUs (AMD EPYC).", "Together these used 5.6 vCPU-hours."]}}